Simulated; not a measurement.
{"formula": "Na3VO4·3H2O", "space_group": "R3", "property": "point defect", "of": {"defect": "O vacancy", "site": ["O", "3a", 0, 0, 0.8089]}, "method": {"name": "DD-RSH-CAM supercell at one k-point, with the atoms held where r²SCAN left them after a search in PBEsol, and corrected for its size", "program": "Our DFT code for the hybrid's energies, with VASP 6.6.1 for the search and the defect's orbitals, our DFT code for the band gap and the permittivities, and pydefect 0.10.1 for the correction", "known_error": "Seven anion vacancies' levels were 0.2 eV from measured ones on average. Those checks against measurement, and any on this hybrid's levels in the notes, took its energies from VASP, and weren't repeated with our DFT code's, which are used here."}, "notes": ["The remaining notes are on the crystal's structure and ground state.", "In a chromate or an alkali metal's vanadate, the gap in r²SCAN can be too wide, as four were by 15 to 23% in our tests."], "caution": "Some of these results are doubtful; see the notes after them.", "values": {"host_band_gap_eV": 8.64, "stable_charges": [2, 1, 0], "further_charges_may_be_stable": true, "transition_levels": [{"charges": "+2/+1", "above_valence_band_eV": 4.76, "below_conduction_band_eV": 3.88}, {"charges": "+1/0", "above_valence_band_eV": 5.52, "below_conduction_band_eV": 3.12}]}, "structure": {"cell": {"a": 8.438, "c": 7.711}, "sites": [["Na", "9b", 0.0188, 0.2317, 0], ["V", "3a", 0, 0, 0.5888], ["O", "3a", 0, 0, 0.8089], ["O", "9b", 0.0831, 0.2171, 0.5048], ["O", "9b", 0.1243, 0.6891, 0.8624], ["H", "9b", 0.0145, 0.6748, 0.1863], ["H", "9b", 0.0371, 0.8336, 0.3049]], "relaxed_in": "r²SCAN", "starting_structure": "a calculated one from the Materials Project"}, "ground_state": {"method": "r²SCAN", "program": "our DFT code", "energy_above_hull_meV_per_atom": 0, "magnetic_order": "none"}, "notes_on_the_results": {"notes": ["Charges from +2 to 0 were calculated, in a supercell of 102 atoms whose images lie 10.1 Å apart. There, at one mean-value k-point, away from Γ, VASP relaxed about 14 defect structures with PBEsol, and then, with r²SCAN, the best at each charge that the defect held. A relaxation stops, often at its first step in the second functional, once it is predicted to gain under 4 meV more in the first or 8 meV in the second, and that gain is counted. One that runs out of steps may have up to 50 meV left. The size correction (after Kumagai and Oba) uses a static permittivity of 6.6 to 6.9 by axis. Of the two sites on which it settled, it is on the one that is lowest at a charge of +2, by 0.16 eV in PBEsol. Its other charges were started only there, and on another site its levels may differ.", "VASP then ran DD-RSH-CAM on three of the defect's structures and on the perfect cell, with the atoms held. Those are the states that were stable in r²SCAN or might become so, and the hybrid hasn't tested any other charge. The valence-band top is the perfect cell's highest level, moved by r²SCAN's step from its k-point to the true top, and the gap of 8.6 eV is DD-RSH-CAM's by our DFT code. DD-RSH-CAM's share of exact exchange falls from 100% at short range to 38% at long range, which is the inverse of the crystal's electronic permittivity, and is half way between at 0.4 Å. Where a band edge is made of d levels whose shell isn't full, DD-RSH-CAM's gap can be far too wide: by 1 to 3 eV in the monoxides from MnO to NiO (Liu et al., 2020, J. Phys.: Condens. Matter 32, 015502). In our tests it is 0.7 eV too wide in TiO₂, whose shell is empty, and in LiCoO₂, whose cobalt has no moment, it is 6.5 eV where HSE06 gives 4.2. Our DFT code then ran each of VASP's DD-RSH-CAM supercells again, with its own PAW files, starting from VASP's spins, and sought no other spin. The hybrid's energies and forces, the potentials for its size corrections and the perfect cell's levels are all our DFT code's. VASP's runs give only the shapes and heights of the defect's orbitals, which decide whether a state counts, and the atoms' shares of the spin.", "As the Fermi level rises through the gap, the defect's charge goes from +2 to +1, then 0. (+2/+1) lies 4.76 eV above the valence-band top and 3.88 eV below the conduction-band bottom. (+1/0) lies 5.52 eV above the valence-band top and 3.12 eV below the conduction-band bottom. No negative state was found to be stable in the gap.", "At a charge of +2, one O atom nearby moves 2.7 Å, into the empty site (so that the vacancy is then on that atom's site), and then has 1 H at 1.02 Å. At a charge of +1, with one unpaired electron and 82% of the atoms' spin on one V, its nearest V (at first 1.70 Å away) moves about 0.2 Å outwards. At a charge of 0, its nearest V (at first 1.70 Å away) moves about 0.3 Å outwards.", "At a charge of +2, DD-RSH-CAM leaves a force of 2.2 eV/Å, net of any in the perfect cell, on an atom, so that state might gain up to some tenths of an eV by relaxing.", "Where this defect's charge is +2, an atom has left its site, or a carrier lies some way off, so the defect has no clear centre. The size correction's point charge is then put at whichever of several places, among the defect's parts, makes the correction largest. One point charge describes so extended a defect only roughly, so that energy and its levels are less sure.", "At a charge of +2 at least one starting structure didn't settle, or rearranged the whole cell, and is left out. It didn't settle on every site, so a lower one may have been missed. No run was made at a negative charge, since the search stops where PBEsol shows no level of the defect's own for more electrons, so such a state isn't ruled out.", "At a charge of +2 the vacancy has moved from the site that is named to a neighbouring one, which may be of another kind. Only the nearest neighbours are listed, so longer bonds may be left out.", "At +2 the search also started with the cation that has lost its O bonded to another anion nearby. The sites were compared without such starts, which only the reported one had. Where that left a charge with several likely forms, r²SCAN relaxed each, and chose among them. A lower form that none of the starts leads to isn't ruled out."]}, "run_times": {"this_property": ["Our DFT code, r²SCAN DFPT permittivity and Born charges with their ground state (17 atoms, 4×4×4 k-mesh, further k-points of its own for the field's response): 10 s on 16 vCPUs (AMD EPYC).", "Our DFT code, RPA@r²SCAN dielectric matrix at one q-point with its ground state (17 atoms, 4 k-points, 661 empty bands, 150 eV screening cutoff): 10 s on 16 vCPUs (Intel Xeon).", "Our DFT code, DD-RSH-CAM single point (17 atoms, 54 k-points): 28 s on 16 vCPUs (Intel Xeon).", "Our DFT code, DD-RSH-CAM's screened stand-in single point with band energies (17 atoms, 54 k-points, bands at 3 k-points): 50 s on 16 vCPUs (Intel Xeon).", "Our DFT code, r²SCAN single point (17 atoms, 4×4×4 k-mesh): 8 s on 4 vCPUs (Intel Xeon).", "Our DFT code, HSE06 single point with band energies (17 atoms, 54 k-points, bands at 3 k-points): 36 s on 16 vCPUs (Intel Xeon).", "Our DFT code, r²SCAN single point with band energies (17 atoms, 128 k-points, bands at 4 k-points): 10 s on 4 vCPUs (Intel Xeon).", "Our DFT code, r²SCAN DFPT Γ-point phonons, permittivity and Born charges with their ground state (17 atoms, 4×4×4 k-mesh, further k-points of its own for the field's response): 22 s on 16 vCPUs (AMD EPYC).", "pydefect, finite-size charge corrections, 20 runs: 2 to 4 s each on 4 vCPUs, summing to 53 s.", "pydefect, finite-size charge corrections, 3 runs: 3 to 4 s each on 16 vCPUs (AMD EPYC), summing to 11 s.", "Our DFT code, DD-RSH-CAM single point of a supercell, 4 runs (1 k-point): from 73 s (101 atoms) to 2.4 min (102 atoms) on 16 vCPUs (Intel Xeon), summing to 7.5 min.", "Its runs, timed or not, include those on the perfect crystal, and the semilocal search for the defect's structures."]}}